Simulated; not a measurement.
{"formula": "Zr6FeIn2", "space_group": "P-62m", "property": "altermagnetism and spin splitting", "method": {"name": "r²SCAN", "program": "dft", "known_error": "Its classing of a given order agreed with a second analysis for all 137 antiferromagnets in our tests, so it is as sure as the calculated order and structure."}, "notes": ["The remaining notes are on the crystal's structure and ground state.", "r²SCAN puts the magnetic metals Cr, Fe and Co too low in energy beside many of their compounds, so one that has been made can seem unstable, most of all where that element is among its competing phases.", "r²SCAN can give a metal moments that are too large, or that the real one lacks, and can choose the wrong order."], "structure": {"cell": {"a": 8.15, "c": 3.396}, "sites": [["Zr", "3f", 0.3847, 0, 0], ["Zr", "3g", 0.7573, 0, 0.5], ["Fe", "1a", 0, 0, 0], ["In", "2d", "1/3", "2/3", 0.5]], "relaxed_in": "r²SCAN", "starting_structure": "a calculated one from the Alexandria database"}, "values": {"is_altermagnet": false, "largest_spin_moment_within_a_sphere_μB": 1.6}, "ground_state": {"method": "r²SCAN", "program": "dft", "energy_above_hull_meV_per_atom": 53, "magnetic_order": "antiferromagnetic"}, "notes_on_the_results": {"notes": ["In the calculated order, spins are parallel out to 6.79 Å, and opposed in 2/3 of the Fe–Fe pairs at 8.15 Å and in 2/3 at 8.83 Å. The real crystal's pattern can be another.", "It isn't an altermagnet, since a translation takes one spin's atoms to the other's, which makes the two spins' bands the same at every k-point. None of the orders that were searched is one."]}}